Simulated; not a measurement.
{"formula": "CaHf2Ni9", "space_group": "R-3m", "property": "relaxed structure and formation energy", "method": {"name": "r²SCAN", "program": "dft", "known_error": "On magnetic metals in our tests, it missed measured formation enthalpies by 0.08 eV per atom and volumes by 2% on average. Its competing phases and elements may have used any of our builds. Put on one zero, their energies agreed within 0.13 meV per atom in nine of ten, but about one magnetic run in fifty ended in another state."}, "notes": ["A learned potential took the relaxation's first steps, and DFT finished it. No distortion of lower symmetry was looked for, except any that an order of spins or orbitals brings, so the crystal may be unstable against one.", "The values with spin–orbit coupling rest on a further run, with no atom moved and the spins started along c. All the others leave it out.", "The hull is built from a list of measured and predicted phases of these elements, in the same method. Most of those were relaxed by a learned potential and then loosely by DFT, which in a few left the potential's cell as it was.", "In our tests the cohesive energies of 22 transition metals missed by 0.4 eV per atom on average, and a compound carries its elements' errors in proportion.", "The states at the Fermi level are averaged over about 0.1 eV.", "A label such as Ni1 counts that element's sites, in the structure's order.", "The formation energy is relative to fcc Ca, hcp Hf and ferromagnetic fcc Ni.", "Our list of phases has no other structure of this formula, so none was compared."], "caution": "Some of these results are doubtful; see the notes after them.", "values": {"formation_energy_eV_per_atom": -0.306, "energy_above_hull_meV_per_atom": 67, "cohesive_energy_eV_per_atom": 5.03, "band_gap_eV": 0.0, "states_at_fermi_level_per_eV_per_atom": 0.78, "unenhanced_sommerfeld_coefficient_mJ_per_K2_per_mol_of_atoms": 1.85, "density_g_per_cm3": 9.66, "volume_Å3_per_atom": 13.25, "magnetic_order": "ferromagnetic", "kind_of_order_is_decided_in_this_method": false, "net_moment_μB_per_formula_unit": 1.47, "formation_energy_with_spin_orbit_eV_per_atom": -0.307, "band_gap_with_spin_orbit_eV": 0.0, "states_at_fermi_level_with_spin_orbit_per_eV_per_atom": 0.81, "dimensions_of_bonding": 3, "is_polar": false, "nearest_neighbours_Å": {"Ni–Ni": 2.37, "Hf–Ni": 2.74, "Ca–Ni": 2.8}, "neighbours": {"Ca": "18 Ni (6 at 2.80 and 12 at 3.15 Å) and 2 Hf at 3.28 Å", "Hf": "12 Ni (6 at 2.74, 3 at 2.87 and 3 at 2.88 Å), 3 Hf at 3.07 Å and 1 Ca at 3.28 Å", "Ni1": "6 Ni at 2.37 Å and 6 Hf at 2.87 Å [icosahedron]", "Ni2": "9 Ni (3 at 2.44, 3 at 2.45 and 3 at 2.80 Å) and 3 Ca at 2.80 Å", "Ni3": "7 Ni at 2.37 to 2.47 Å, 3 Hf (2 at 2.74 and 1 at 2.88 Å) and 2 Ca at 3.15 Å [icosahedron]"}, "lowest_mixture_of_other_formulas": [{"formula": "HfNi3", "space_group": "P6_3/mmc", "share_of_atoms": 0.667, "formation_energy_eV_per_atom": -0.501}, {"formula": "CaNi3", "space_group": "R-3m", "share_of_atoms": 0.333, "formation_energy_eV_per_atom": -0.115, "structure_is_from": "the Materials Project"}], "energy_above_that_mixture_meV_per_atom": 67}, "structure": {"cell": {"a": 4.85, "c": 23.419}, "sites": [["Ca", "3a", 0, 0, 0], ["Hf", "6c", 0, 0, 0.1399], ["Ni", "3b", 0, 0, 0.5], ["Ni", "6c", 0, 0, 0.3336], ["Ni", "18h", 0.1637, 0.8363, 0.2478]], "relaxed_in": "r²SCAN", "before_relaxation": {"source": "a calculated one from the Alexandria database", "space_group": "R-3m", "cell": {"a": 4.895, "c": 23.671}, "sites": [["Ca", "3a", 0, 0, 0], ["Hf", "6c", 0, 0, 0.1401], ["Ni", "3b", 0, 0, 0.5], ["Ni", "6c", 0, 0, 0.3335], ["Ni", "18h", 0.1639, 0.8361, 0.2473]]}}, "notes_on_the_results": {"notes": ["The magnetic order is undecided, since the lowest states are too close to rank with confidence. DFT often gives a metal weak moments that the real one lacks, so this one's may not be real."]}, "run_times": {"relaxation_and_ground_state": ["The learned potential PET-OMat, first guess at the structure, which DFT may not use (12 atoms): 8 s on 4 vCPUs (AMD EPYC).", "r²SCAN single point, 7 runs (12 atoms): from 19 s (242 k-points, light settings) to 83 s (242 k-points, spin-polarised, light settings) on 4 vCPUs (Intel Xeon), summing to 5.4 min.", "r²SCAN single point, 23 runs (spin-polarised): from 11 s (24 atoms, 121 k-points, light settings) to 61 s (12 atoms, 242 k-points, light settings) on 16 vCPUs, summing to 11 min.", "r²SCAN relaxation, 2 runs (spin-polarised): 16 s (12 atoms, 256 k-points, 4 steps) and 54 s (24 atoms, 392 k-points, 5 steps) on 16 vCPUs.", "r²SCAN single point, 2 runs (12 atoms, 242 k-points, spin-polarised, light settings): 14 to 20 min each on 4 vCPUs (Intel Xeon).", "r²SCAN single point, 5 runs (spin-polarised, light settings): from 4.2 min to 12 min (both of those: 12 atoms, 242 k-points) on 16 vCPUs, summing to 43 min.", "r²SCAN single point with band energies (12 atoms, 784 k-points, bands at 154 k-points, spin-polarised): 66 s on 16 vCPUs (Intel Xeon).", "r²SCAN single point with density of states (12 atoms, 108 k-points, 864-point k-mesh for the density of states, spin-polarised): 12 s on 16 vCPUs (Intel Xeon).", "r²SCAN+SOC single point with density of states (12 atoms, 108 k-points, 864-point k-mesh for the density of states): 2.0 min on 16 vCPUs (Intel Xeon).", "Together these used 18 vCPU-hours."]}}